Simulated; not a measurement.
{"formula": "LaPtGe", "space_group": "P-6m2", "property": "optical response and colour of a metal", "method": {"name": "r²SCAN", "program": "dft", "known_error": "In our tests on 21 metals, its reflectance near 633 nm missed the measured one by 4 percentage points in the median, but by 19 to 28 in copper, TiN and AuAl₂, and in an earlier test by 38 in VN."}, "notes": ["The spectrum is that of independent particles, without local fields or spin–orbit coupling. The free electrons' damping isn't calculated, but taken as 0.1 eV. The transitions between bands are smeared by 0.1 eV, and their lifetimes, which would smooth peaks and dips, are left out.", "A reflectance is a flat surface's at normal incidence, and the colour is that of its mirror reflection in daylight. They and ε are means over polarisations. The film is free-standing and has that mean ε, and the sunlight is AM1.5G. The sphere is far smaller than the wavelength, and a value for a range is a mean over photon energy. The dip is the lowest clear local minimum from 390 to 750 nm, and its place is only rough.", "r²SCAN misplaces the f levels of La, so the transitions from or to them are unreliable.", "The lowest plasmon is taken as the first energy at which ε₁ rises through zero with an ε₂ under 2, or under 5 if that zero is sharp. The strongest peak of energy loss can lie far higher. Over 8 eV ε₁ often grazes zero, so the plasmon can be many eV wide, and another zero could have counted. Its energy hasn't been tested against measurement."], "caution": "The crystal's structure or ground state is in some doubt; see the notes after the results.", "structure": {"cell": {"a": 4.346, "c": 12.635}, "sites": [["La", "1a", 0, 0, 0], ["La", "2g", 0, 0, 0.3336], ["Pt", "1d", "1/3", "2/3", 0.5], ["Pt", "2i", "2/3", "1/3", 0.1719], ["Ge", "1f", "2/3", "1/3", 0.5], ["Ge", "2h", "1/3", "2/3", 0.1597]], "relaxed_in": "r²SCAN", "starting_structure": "a calculated one from the Alexandria database"}, "values": {"unscreened_plasma_energy_of_free_electrons_eV": 3.63, "least_unscreened_plasma_energy_over_polarisations_eV": 1.39, "polarisation_of_plasmon_and_onset": "across c", "lowest_plasmon_eV": 12.84, "interband_onset_eV": null, "reflectance_percent": {"450 nm": 34, "550 nm": 41, "633 nm": 54, "650 nm": 55}, "permittivity_at_633_nm": {"ε1": -4.6, "ε2": 11}, "dip_in_reflectance": {"wavelength_nm": 500, "reflectance_percent": 28}, "interband_ε2": {"0.5 eV": 48, "0.75 eV": 50, "1 eV": 38, "1.25 eV": 23, "1.5 eV": 16, "2 eV": 10, "3 eV": 8.6, "5 eV": 7.9}, "plasmonic_quality_−ε1/ε2_at_633_nm": 0.41, "colour_CIELAB": {"L*": 71, "a*": 12, "b*": 12, "C*": 17}, "sunlight_absorbed_by_an_opaque_piece_percent": 46, "daylight_through_a_10_nm_film_percent": 49, "width_of_hyperbolic_range_eV": 0.0, "absorption_of_a_small_sphere_in_water_um2_per_um3": {"400 to 700 nm": 21, "700 to 1350 nm": 7.0}, "mean_interband_ε2_from_800_to_2500_nm": 34}, "ground_state": {"method": "r²SCAN", "program": "dft", "energy_above_hull_meV_per_atom": 27, "magnetic_order": "none"}, "notes_on_the_results": {"notes": ["The free electrons' plasma energy is 3.63 eV (4.3 across c and 1.4 along c). The plasmon is given for light polarised across c, where the crystal conducts best. That polarisation's ε₁ first rises through zero at 2.40 eV, but with an ε₂ of 6.0 that is too damped to count as a plasmon. The lowest zero that is sharp, or has little loss, is the plasmon at 12.84 eV.", "Up to 8 eV, the mean ε₂ of the transitions between bands has a local peak of 12 at 3.4 eV. For light polarised across c, the ε₂ of the transitions between bands is already over 1 at 0.3 eV, the lowest energy that is looked at, so no onset is given. A clear window, in which it stays under 1 just above the plasmon, is looked for only where the plasmon lies under 5 eV.", "At 633 nm, by axis, ε is −7.3 + 11i across c and 0.89 + 10i along c. Depending on the polarisation, it reflects 61% across c and 41% along c, a contrast of 20 points.", "Between 0.5 and 5 eV, a small sphere of it in water absorbs with its most prominent peak at 2.28 eV, where its cross-section for each volume is 31 μm² per μm³ and ε is −2.4 + 6.7i for the polarisation that absorbs most. By 5 eV that cross-section has risen further, to 54. The sphere's plasmon needs ε₁ near −3.5 and a small ε₂.", "From 6.35 eV to 7.52 eV, ε₁ is negative for one polarisation and positive for another, and that is the widest of several such stretches. But to count as hyperbolic it has to be larger in size than ε₂ in both, and no such range is 0.05 eV wide. Within that stretch it comes nearest at 7.12 eV, where ε is −1.4 + 4.9i across c and 1.7 + 4.9i along c.", "The remaining notes are on the crystal's structure and ground state.", "The crystal lies 27 meV per atom above another structure of this formula, one from the Materials Project in space group I4_1md."]}, "run_times": {"this_property": ["r²SCAN single point with independent-particle optics (9 atoms, 400 k-points, 176 bands, k·p interpolation between the k-points): 3.7 min on 4 vCPUs (Intel Xeon)."]}}